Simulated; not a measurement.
{"property": "core-level binding energies and their shifts (XPS)", "surface": "aminated monoclinic HfO₂(001), with 3.8 bridging NH₂ and 3.8 bridging OH per nm²", "species": "HBr (hydrogen bromide), after a reaction on the surface. It is split into Br (bonded to the surface's Hf) and H (bonded to the surface's O). Within the adsorbate 1 Br–H bond opened.", "structure_from": "r²SCAN+rVV10 in our DFT code relaxed it, after a search with a learned potential. That search was for the whole adsorbate and met this product on the way, so other products may lie lower, and the barrier to it wasn't calculated. In that functional it lies at -1.54 eV from the clean slab and the free adsorbate.", "series": ["Core levels of the products of the adsorption of the hydrides of Ge, As, Se and Br on aminated monoclinic HfO₂(001), with 3.8 bridging NH₂ and 3.8 bridging OH per nm², changing the element", "Core levels of the products of the adsorption of the hydrogen halides on aminated monoclinic HfO₂(001), with 3.8 bridging NH₂ and 3.8 bridging OH per nm², changing the halogen", "Core levels of the products of the adsorption of HBr on monoclinic HfO₂(001), changing how the surface is ended"], "slab": "The slab was cut from the bulk crystal, with 4 trilayers, of which the lowest is held. NH₃ was split on it, at places that were sought with the learned potential PET-MAD and ranked in r²SCAN+rVV10. Its back has the same ending, which is held too. Here its cell has 25 H, 8 N, 64 O, 32 Hf and Br in all, on 1.06 nm², which makes 0.95 of the added species per nm². The clean face is metastable, as a rearranged form of a slab of 128 atoms lies about 0.5 eV lower in r²SCAN+rVV10.", "definition": "A binding energy is the energy that takes one electron out of that atom's core shell, with the other electrons relaxed and the nuclei held, as in the main line of an X-ray photoelectron spectrum (XPS). It counts from the clean face's vacuum level, with the substrate's own lines held where they are on the clean face, as spectra are aligned in practice. A measured spectrum counts from the sample's Fermi level, and so lies several eV lower, so it's the distances between the lines here, the substrate's included, that compare with one. A shift is this line less the other, so that a positive one is a higher binding energy. Its initial-state part is the change in the depth of the shell's Kohn–Sham level without a hole, and its final-state part is the rest, which is negative where the hole is better screened. Satellites, multiplets and vibrations are left out.", "method": "Plane-wave PAW DFT in VASP 6.6.1, in r²SCAN, HSE06 and PBEsol, all on that one structure, with a cutoff of 450 eV, real-space projectors, Gaussian smearing of 0.05 eV, the Γ point, and the Coulomb kernel cut off across the vacuum. The PAW files are H, N_GW, O, Hf_sv_GW and Br_GW. Each energy is the difference of two self-consistent total energies, with and without the hole (ΔSCF). The hole is spherical and has no spin, and the rest of the core is frozen. The runs have no spin. The electron leaves the slab. Our own classical correction turns the thin slab, with a hole in every cell, into a thick solid with one hole. It treats the hole as a charge in a layered dielectric (after Komsa and Pasquarello, Phys. Rev. Lett. 110, 095505, 2013), whose permittivity is the slab's own answer to a field in r²SCAN. With a hole the bands' fillings are held, with few or no empty bands, so VASP's warnings of too few bands and of their order are expected. The energy is minimised until a step gains under 3 meV, or for at most 16 steps (twice, if those still gain over 30), in PBEsol from the ground state's orbitals, and then in each other functional from the last one's. That aims at the state which grows out of the ground state, though where the hole pulls an empty level down, electrons can drift into it. Charges are Bader's, from critic2, and count the hole's own. They're only a rough guide to a shift, since a hole makes its atom's basin swell, and the border between two atoms of one element moves easily. So a species' gain of Bader electrons overstates what the hole draws from the slab, most of all where its atom is bonded to the surface. A bond here is a distance within about 0.4 Å of the sum of two covalent radii.", "scale": "The calculation gives only differences, so each functional is made to match one measured line of each element, which no shift depends on: Br 3d5/2 at 77.36 eV in HBr gas (as given by Beach, 1985); Hf 4f7/2 at 14.2 eV from the Fermi level in hafnium (as given by the X-Ray Data Booklet), with HSE06 made to match r²SCAN on HfCl4 gas instead; O 1s at 539.9 eV in H2O gas (as given by Ozaki et al., 2016). ", "known_errors": "Our lab check was on OH, water and small molecules on oxides, half of them on TiO₂. r²SCAN missed 14 measured shifts between two lines of one element in one sample by 0.30 eV on average, or 11% of their mean size (HSE06 by 0.31 eV and PBEsol by 0.29 eV), and by 1.1 at most, and had the right sign in 14 of the 14 of 0.2 eV or more. It missed 4 distances between lines of unlike elements by 0.34 eV on average, or 0.16% (HSE06 by 0.26 eV and PBEsol by 0.53 eV), and by 0.5 at most. That met our own marks. It had no case like this one, with such a species on this sort of substrate, so these values' errors may be larger. A transition metal's own line in a compound is less sure: r²SCAN missed 6 measured shifts of Ti, Cr, Fe and Co between gases by 0.45 eV on average, or 18% (HSE06 by 0.30 eV). The scale of Hf is set in a metallic crystal, and carries over to other materials less well. On such scales r²SCAN's binding energies of gases were off from measurements by -0.1 to +0.1 eV for Sn, -1.2 to -0.3 eV for Ti, -1.1 to -0.3 eV for Cr, +0.3 to +0.4 eV for Fe and +0.2 to +0.9 eV for Co (at most 0.3%), and no other element was tested. A distance between such a line and another element's has that error too, and shifts between like compounds should be surer. On the molecules by which we chose the PAW files, r²SCAN's shifts differed on average from those of all-electron PySCF, whose whole core relaxes, by 0.08 eV for Br (3%; 4 molecules; 0.01 eV in the final-state part alone), 0.04 eV for Hf (2%; 3 molecules; 0.25 eV in the final-state part alone) and 0.03 eV for O (2%; 8 molecules; 0.05 eV in the final-state part alone). In tests on a few insulators and semiconductors, a line moved by 0.03 eV on average and 0.16 at most with the holes twice as far apart, at the same coverage (21 holes, in PBEsol); by 0.03 eV on average and 0.10 at most with a thicker slab (9 holes, in PBEsol); by 0.01 eV on average and 0.08 at most with a finer k-mesh (15 holes, in PBEsol); by 0.03 eV on average and 0.13 at most with a cutoff of 600 eV and exact projectors (9 holes, in r²SCAN). Between our thin slabs of one compound, the distance of the substrate's own lines from each other varies by up to about 0.4 eV (0.7 in SrTiO₃). No shift of a surface species from a free molecule was checked against measurements, and such a one also has the error of the face's vacuum level. The lines are for this coverage, and include the field of the species in the other cells. In three PBEsol tests outside metals, a quarter of the coverage moved a line by 0.14 to 0.37 eV, or 14 to 27% of the species' change to the vacuum level. A line also depends on its structure: bonds 0.02 Å shorter moved one molecule's Hf 4f by 0.22 eV.", "substrate": {"about": "Its own lines are of a hole on one atom near the clean slab's middle, which is only 5 Å under its outermost atoms, moved by their initial-state shifts to the mean of that element's atoms there.", "binding_energy_eV": {"Hf 4f7/2": {"r²SCAN": 20.8, "HSE06": 20.77, "PBEsol": 20.41}, "O 1s": {"r²SCAN": 534.71, "HSE06": 534.7, "PBEsol": 534.81}}, "standard_deviation_of_those_atoms'_levels_in_r²SCAN_eV": {"Hf": 0.02, "O": 0.16}, "electronic_permittivity_in_the_slab's_middle_in_r²SCAN": 4.3, "change_of_the_vacuum_level_from_the_clean_face's_in_r²SCAN_eV": 0.62}, "lines": [{"line": "Br 3d5/2", "atom": "Br1", "which_is": "Br, bonded to Hf of the surface", "atoms_like_it_with_itself": 1, "bond_lengths_ang": {"surface Hf": [2.94]}, "hydrogen_bonds": ["accepted from O, 2.32 Å from the H", "accepted from O, 2.22 Å from the H", "accepted from N, 2.64 Å from the H"], "height_over_the_clean_face's_outermost_heavy_atom_ang": 1.4, "binding_energy_eV": {"r²SCAN": 72.84, "HSE06": 72.83, "PBEsol": 72.94}, "shifts": [{"from": "free HBr's Br bonded to H", "eV": {"r²SCAN": -4.52, "HSE06": -4.53, "PBEsol": -4.42}, "initial-state_part_in_r²SCAN_eV": -2.21, "final-state_part_in_r²SCAN_eV": -2.31}], "in_r²SCAN": {"bader_charge_without_and_with_the_hole_e": [-0.71, 0.06], "species'_gain_of_bader_electrons_with_the_hole": 0.23, "correction_for_the_hole's_images_already_included_eV": 3.35}}, {"line": "Hf 4f7/2", "atom": "Hf2", "which_is": "surface Hf bonded to 5 O and N, and to Br of the species", "atoms_like_it_with_itself": 1, "bond_lengths_ang": {"O": [1.99, 2.09, 2.11, 2.18, 2.26], "N": [2.22], "species Br": [2.94]}, "height_over_the_clean_face's_outermost_heavy_atom_ang": -1.2, "binding_energy_eV": {"r²SCAN": 20.6, "HSE06": 20.55, "PBEsol": 20.23}, "shifts": [{"from": "the substrate's own line", "eV": {"r²SCAN": -0.2, "HSE06": -0.22, "PBEsol": -0.19}, "initial-state_part_in_r²SCAN_eV": -0.28, "final-state_part_in_r²SCAN_eV": 0.08}], "in_r²SCAN": {"bader_charge_without_and_with_the_hole_e": [2.58, 2.69], "correction_for_the_hole's_images_already_included_eV": 3.03}}, {"line": "O 1s", "atom": "O3", "which_is": "surface O bonded to H and 2 Hf", "atoms_like_it_with_itself": 1, "bond_lengths_ang": {"H": [0.98], "Hf": [2.05, 2.14]}, "hydrogen_bonds": ["donated to Br, 2.22 Å from the H"], "height_over_the_clean_face's_outermost_heavy_atom_ang": -0.4, "binding_energy_eV": {"r²SCAN": 536.11, "HSE06": 536.12, "PBEsol": 536.12}, "shifts": [{"from": "the substrate's own line", "eV": {"r²SCAN": 1.4, "HSE06": 1.42, "PBEsol": 1.31}, "initial-state_part_in_r²SCAN_eV": 0.59, "final-state_part_in_r²SCAN_eV": 0.81}], "in_r²SCAN": {"bader_charge_without_and_with_the_hole_e": [-1.33, -0.83], "correction_for_the_hole's_images_already_included_eV": 3.09}}], "agreement_of_the_functionals": {"shifts_whose_sign_they_agree_on": 3, "shifts_whose_sign_they_disagree_on": 0, "their_mean_span": "0.08 eV, or 4% of the shifts' mean size"}, "clean_face's_top_atoms'_binding_energies_in_r²SCAN_eV": ["Hf bonded to 5 O and N, 1.3 Å deep: 20.60", "O bonded to H and 2 Hf, 0.9 Å deep: 535.74", "Hf bonded to 6 O and N, 1.6 Å deep: 20.81", "O bonded to 2 Hf, 0.4 Å deep: 534.07", "O bonded to 3 Hf, 1.8 Å deep: 534.58", "O bonded to 4 Hf, 2.9 Å deep: 535.05"], "structure": {"about": "In Å, with z along the outward normal. The atoms with lines are numbered, and the rest of the species and the slab's nearest atoms follow.", "cell_ang": [[10.179, 0.0, 0.0], [0.0, 10.368, 0.0], [0.0, 0.0, 23.0]], "atoms": ["Br1 0.00 0.00 0.00", "Hf2 -1.17 -0.79 -2.58", "O3 2.56 0.22 -1.74", "H 2.01 0.10 -0.94", "O -2.76 0.14 -1.84", "Hf 3.96 -0.89 -2.74", "O 0.07 0.75 -3.24", "O -1.70 -2.27 -3.99", "Hf 1.81 1.78 -3.01", "O 0.63 -1.97 -2.28", "N -2.03 -2.42 -1.35", "O -2.20 0.24 -4.31", "H 0.87 -1.64 -1.40", "H 3.83 2.11 -1.10", "O 2.85 0.22 -4.29", "H -1.27 2.05 -1.08", "N 3.14 2.79 -1.42", "H 2.65 -2.13 -0.53", "H 6.40 -1.03 -2.03", "N 3.15 -2.39 -1.38", "H -2.55 -2.07 -0.55", "H -1.37 -3.09 -0.97", "O -5.09 0.78 -3.20", "H 2.64 3.09 -0.59", "Hf -3.27 1.71 -2.97", "O 5.77 -1.77 -2.32", "Hf -3.22 -3.47 -2.96"]}, "run_times": ["the ground state of a slab in VASP, in PBEsol and then r²SCAN and then HSE06, with its answer to a field (130 atoms): 2,245 s on 16 vCPUs (AMD EPYC).", "a core hole of a slab in VASP, in PBEsol and then r²SCAN and then HSE06, 3 runs (130 atoms): 1,221 to 2,385 s each on 16 vCPUs (AMD EPYC, Intel Xeon)."]}